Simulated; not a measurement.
{"formula": "Co5Ge3", "space_group": "C2/c", "property": "magnetic moments under pressure", "method": {"name": "r²SCAN, from cells of slightly less and more volume with the shape and atoms relaxed, at 0 K", "program": "dft", "known_error": "In our tests of r²SCAN on three strongly magnetic metals, the net moment's fall with pressure was within 12% of the measured one in two of them, but three times too small in YFe₂, and in 29 crystals whose d ln m/d ln V was 1 or more, another meta-GGA found no magnetic order in half, and typically differed by a factor of two in the rest."}, "notes": ["The remaining notes are on the crystal's structure and ground state.", "r²SCAN puts the magnetic metals Cr, Fe and Co too low in energy beside many of their compounds, so one that has been made can seem unstable, most of all where that element is among its competing phases.", "r²SCAN can give a metal moments that are too large, or that the real one lacks, and can choose the wrong order."], "caution": "Some of these results are doubtful; see the notes after them.", "values": {"log_moment_slope_with_log_volume": 2.9, "hydrostatic_bulk_modulus_GPa": 150}, "structure": {"cell": {"a": 10.612, "b": 6.71, "c": 6.217, "beta": 118.66}, "sites": [["Co", "4c", 0.25, 0.25, 0], ["Co", "8f", 0.0759, 0.2453, 0.1553], ["Co", "8f", 0.1731, 0.4169, 0.5841], ["Ge", "4e", 0, 0.605, 0.25], ["Ge", "8f", 0.1506, 0.0684, 0.5568]], "relaxed_in": "r²SCAN", "starting_structure": "a calculated one from the Open Quantum Materials Database"}, "ground_state": {"method": "r²SCAN", "program": "dft", "energy_above_hull_meV_per_atom": 77, "magnetic_order": "antiferromagnetic"}, "notes_on_the_results": {"notes": ["With 2% less and more volume (steps of 0.02 in ln V), and the shape and atoms relaxed, in the same magnetic order, the pressure changes by +3.04 and −2.94 GPa, which is a bulk modulus of 150 GPa. Each 1% of volume changes a by 0.36%, b by 0.22% and c by 0.39%, and the angles too.", "The integral of the spin density's size, which is 0.83 μB per atom, changes by −6.62% when squeezed and by +4.98% when stretched, so d ln m/d ln V is 2.90.", "Its elastic constants didn't settle whether the structure is mechanically stable, and these results are for it with its symmetry kept."]}, "run_times": {"this_property": ["r²SCAN relaxation in a fixed cell, 9 runs (32 atoms, 252 k-points, spin-polarised): from 2.3 min (1 step) to 6.7 min (4 steps) on 16 vCPUs (AMD EPYC), summing to 39 min."]}}